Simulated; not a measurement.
{"formula": "Y12Ni6Pb", "space_group": "Im-3", "property": "surface energy and work function", "of": {"face": "(2 1 1)", "termination": "Y, with half a plane of Y at 0.29 Å and Ni at 0.79 Å beneath it as cut"}, "method": {"name": "r²SCAN on a slab", "program": "dft", "known_error": "In our r²SCAN tests on four faces of Fe and Ni, work functions were 0.25 to 1.0 eV too low, and Fe's mean surface energy matched measurement; other magnets' are untested."}, "notes": ["Those differ slightly, which adds to the error of any difference between the runs, and can by itself fail a check.", "The slab was started in the crystal's magnetic order, and no other was tried at the face.", "The surface stress is rough: in our test on one face of a metal, it went from 0.8 to 1.9 N/m with the mesh and the thickness.", "The cut isn't flat, but goes round some atoms.", "The cut breaks 24.0 Y–Y (3.58 to 3.70 Å), 6.9 Y–Ni (2.90 Å), 6.9 Y–Pb (3.50 Å) and 1.7 Ni–Ni (2.34 Å) bonds per nm², for the two new faces together.", "The slab is bare and stoichiometric. A learned potential (PET-OMat) chose its cut and starting positions, from which r²SCAN relaxed it. A reconstruction may have been missed, and no other thickness was tried.", "The values leave out spin–orbit coupling."], "caution": "The crystal's structure or ground state is in some doubt; see the notes after the results.", "values": {"surface_energy_J_per_m2": 1.16, "work_function_eV": 3.05, "tensile_surface_stress_averaged_over_directions_N_per_m": 0.8, "outer_atoms_move_out_from_slab_middle_A": {"Y": -0.16}}, "structure": {"cell": {"a": 9.753}, "sites": [["Y", "24g", 0, 0.1895, 0.3053], ["Ni", "12e", 0.1199, 0, 0.5], ["Pb", "2a", 0, 0, 0]], "relaxed_in": "r²SCAN", "starting_structure": "a calculated one from the Materials Project", "slab": {"atoms": 57, "thickness_A": 11.9, "surface_cell": {"a": 8.45, "b": 13.79, "gamma": 90.0}}}, "ground_state": {"method": "r²SCAN", "program": "dft", "energy_above_hull_meV_per_atom": 0, "magnetic_order": "ferromagnetic", "kind_of_order_is_decided_in_this_method": false}, "notes_on_the_results": {"notes": ["The remaining notes are on the crystal's structure and ground state.", "The magnetic order is undecided, since a rougher run with opposed spins, which are slight within the atomic spheres, ended near or below parallel spins and wasn't followed up. DFT often gives a metal weak moments that the real one lacks, so this one's may not be real."]}, "run_times": {"this_property": ["The learned potential PET-OMat, first guess at the structure, which DFT may not use (19 atoms): 10 s on 4 vCPUs (Intel Xeon).", "The learned potential PET-OMat, screening and relaxations of candidate slabs, 4 runs (at most 96 atoms): from 47 s (1 face) to 3.2 min (8 faces) on 16 vCPUs, summing to 6.3 min.", "r²SCAN relaxation in a fixed cell, 6 runs (spin-polarised, cell with vacuum): from 3.7 min (57 atoms, 16 k-points, 5 steps) to 72 min (76 atoms, 15 k-points, 14 steps) on 16 vCPUs, summing to 2.4 h.", "r²SCAN single point, 5 runs (spin-polarised, cell with vacuum): from 3.1 min (57 atoms, 36 k-points) to 11 min (38 atoms, 49 k-points) on 16 vCPUs, summing to 42 min.", "r²SCAN single point, 2 runs (19 atoms, spin-polarised): 3.8 min (504 k-points) and 5.1 min (490 k-points) on 16 vCPUs.", "r²SCAN single point (38 atoms, 280 k-points, spin-polarised): 19 s on one H100 GPU.", "r²SCAN single point (19 atoms, 476 k-points, spin-polarised): 17 min on 16 vCPUs (AMD EPYC).", "Together these used 57 vCPU-hours and 19 s of an H100.", "These runs were for 5 cuts of its faces together."]}}